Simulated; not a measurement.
{"formula": "C8H5N5", "space_group": "P-1", "property": "relaxed structure and formation energy", "method": {"name": "r²SCAN+rVV10", "program": "dft", "known_error": "On molecular and organic crystals with hydrogen in our tests, none with a Hubbard U, it put 14 formation energies 0.1 eV per atom below their measured enthalpies, and made volumes 5% too small, on average. Its competing phases and elements may have used any of our builds. Put on one zero, their energies agreed within 0.13 meV per atom in nine of ten, but about one magnetic run in fifty ended in another state."}, "notes": ["The hull is built from a list of measured and predicted phases of these elements, in the same method. Most of those were relaxed by a learned potential and then loosely by DFT, which in a few left the potential's cell as it was.", "The formation energy leaves out zero-point energy, which matters with so much hydrogen.", "The cohesive energy is relative to free atoms, and not to free molecules.", "An organic compound can lie far above the hull and still keep, since its bonds change only over high barriers.", "The groups are judged by their atoms' distances, and leave out bonds to metals.", "A label such as C1 counts that element's sites, in the structure's order.", "The formation energy is relative to graphite, H₂ molecules and N₂ molecules.", "Our list of phases has no other structure of this formula, so none was compared.", "In a crystal of molecules, the gap in r²SCAN+rVV10 was typically 35 to 45% narrower than by G₀W₀ in our tests."], "structure": {"cell": {"a": 6.444, "b": 6.449, "c": 10.089, "alpha": 79.81, "beta": 83.67, "gamma": 75.56}, "sites": [["C", "2i", 0.016, 0.1632, 0.1388], ["C", "2i", 0.0335, 0.7194, 0.7382], ["C", "2i", 0.1088, 0.7161, 0.9731], ["C", "2i", 0.207, 0.6204, 0.3767], ["C", "2i", 0.3597, 0.8298, 0.6146], ["C", "2i", 0.3727, 0.2952, 0.7832], ["C", "2i", 0.4101, 0.489, 0.7086], ["C", "2i", 0.403, 0.468, 0.3606], ["H", "2i", 0.0071, 0.4374, 0.2367], ["H", "2i", 0.0186, 0.9971, 0.8357], ["H", "2i", 0.061, 0.184, 0.3441], ["H", "2i", 0.1869, 0.1422, 0.1068], ["H", "2i", 0.2766, 0.9964, 0.5848], ["N", "2i", 0.0479, 0.7478, 0.3916], ["N", "2i", 0.2111, 0.6173, 0.0602], ["N", "2i", 0.2597, 0.6823, 0.6902], ["N", "2i", 0.3481, 0.1319, 0.8436], ["N", "2i", 0.4369, 0.2554, 0.4181]], "relaxed_in": "r²SCAN+rVV10", "before_relaxation": {"source": "a measured one from the Crystallography Open Database", "space_group": "P-1", "cell": {"a": 6.483, "b": 6.754, "c": 10.404, "alpha": 77.86, "beta": 84.3, "gamma": 74.5}, "sites": [["C", "2i", 0.0044, 0.1602, 0.1398], ["C", "2i", 0.0347, 0.7341, 0.7421], ["C", "2i", 0.1183, 0.7129, 0.9715], ["C", "2i", 0.2158, 0.6089, 0.3787], ["C", "2i", 0.3567, 0.8342, 0.6181], ["C", "2i", 0.3704, 0.3139, 0.7807], ["C", "2i", 0.4074, 0.504, 0.7074], ["C", "2i", 0.4117, 0.4574, 0.3616], ["H", "2i", 0.006, 0.3975, 0.2338], ["H", "2i", 0.0338, 0.9727, 0.8357], ["H", "2i", 0.0557, 0.1778, 0.3277], ["H", "2i", 0.1557, 0.1315, 0.1138], ["H", "2i", 0.2902, 0.9759, 0.5938], ["N", "2i", 0.0616, 0.7328, 0.3943], ["N", "2i", 0.2152, 0.6117, 0.0575], ["N", "2i", 0.2584, 0.6938, 0.6929], ["N", "2i", 0.3452, 0.1591, 0.8388], ["N", "2i", 0.4436, 0.2503, 0.417]]}}, "values": {"formation_energy_eV_per_atom": 0.166, "energy_above_hull_meV_per_atom": 326, "cohesive_energy_eV_per_atom": 5.24, "band_gap_eV": 3.55, "gap_is_direct": false, "least_direct_gap_eV": 3.57, "density_g_per_cm3": 1.43, "volume_Å3_per_atom": 11.07, "magnetic_order": "none", "covalent_groups_of_non_metals_per_formula_unit": {"C8H5N5": 1}, "dimensions_of_bonding": 0, "is_polar": false, "nearest_neighbours_Å": {"C–H": 1.08, "C–N": 1.15}, "neighbours": {"C1": "2 H at 1.09 Å (108° apart) and 2 C at 1.45 and 1.53 Å (C–C–C 112°)", "C2": "2 H at 1.09 Å (109° apart), 1 N at 1.46 Å and 1 C at 1.53 Å (N–C–C 112°)", "C3, C4 and C6": "1 N at 1.15 to 1.16 Å and 1 C at 1.40 to 1.45 Å (N–C–C 178 to 179°)", "C5": "1 H at 1.08 Å and 2 N at 1.32 and 1.36 Å (N–C–N 112°)", "C7 and C8": "1 N at 1.36 to 1.37 Å and 2 C at 1.39 to 1.41 Å", "H1, H2, H3, H4 and H5": "1 C at 1.08 to 1.09 Å", "N1, N2 and N4": "1 C at 1.15 to 1.16 Å", "N3": "3 C (1 at 1.36, 1 at 1.37 and 1 at 1.46 Å)", "N5": "2 C at 1.32 and 1.36 Å (105° apart)"}, "lowest_mixture_of_other_formulas": [{"formula": "C3H6N6", "space_group": "P2_1/c", "share_of_atoms": 0.694, "formation_energy_eV_per_atom": -0.23}, {"formula": "C", "share_of_atoms": 0.306}], "energy_above_that_mixture_meV_per_atom": 326}, "measured": ["Measured at an unlisted temperature: a = 6.483 Å, b = 6.754 Å, c = 10.404 Å, α = 77.86°, β = 84.30° and γ = 74.50° (Yu and Lei, Acta Crystallographica E, 2012; COD 2236791). The relaxed volume is 7.0% smaller. In the measured cell, the relaxed fractional coordinates put every atom but H within 0.18 Å of its measured place, and every H within 0.28 Å. A measured place of H is often rough, above all where it was found with X-rays, which hardly see H and put it too near the atom that it is bonded to.", "Measured: volume 11.91 Å³/atom (293 K, diffraction)."], "notes_on_the_results": {"notes": ["DFT reaches this structure both by itself and after a learned potential has taken the relaxation's first steps. No distortion of lower symmetry was looked for, except any that an order of spins or orbitals brings, so the crystal may be unstable against one.", "Its volume ends 7% smaller than in the measured structure from which it began. The calculation leaves out thermal and zero-point expansion.", "The strongest bonds, judged by their lengths, form separate C₈H₅N₅ groups, and the shortest contact between those is H–N at 2.34 Å. Between atoms other than H it is C–N at 3.19 Å.", "No moments survive from a start with parallel spins.", "The band gap is indirect, from Γ to a point near k = (0.06, 0.11, −0.17). At their nearest, the two edges' k-points lie 0.17 Å⁻¹ apart. The least direct gap lies at a point near k = (0.02, 0.05, −0.06). Here k is in the reciprocal axes of the conventional cell."]}, "run_times": {"relaxation_and_ground_state": ["The learned potential PET-MAD, first guess at the structure, which DFT may not use (36 atoms): 19 s on 4 vCPUs (AMD EPYC).", "r²SCAN+rVV10 single point, 2 runs (36 atoms, 24 k-points, spin-polarised): 8 s each on 16 vCPUs (AMD EPYC).", "r²SCAN+rVV10 relaxation, 3 runs (36 atoms): from 18 s (108 k-points, 2 steps) to 23 s (24 k-points, 14 steps) on 16 vCPUs (AMD EPYC), summing to 60 s.", "r²SCAN+rVV10 single point with band energies, 3 runs (36 atoms, 24 k-points): from 4 s (bands at 15 k-points) to 17 s (bands at 77 k-points) on 16 vCPUs (AMD EPYC), summing to 28 s.", "Together these used 29 vCPU-minutes."]}}